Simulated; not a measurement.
{"formula": "Ca2InO3F", "space_group": "P4/nmm", "property": "electric field gradients and quadrupole couplings", "method": {"name": "r²SCAN", "program": "dft", "known_error": "In our tests on 74 crystals, 83 quadrupole couplings of various elements lay typically 10% from the measured ones, and within 25% four times in five, though small ones can be far off."}, "notes": ["The gradients are for atoms at rest. Vzz is the tensor's principal value of largest size. A coupling is the size of eQVzz/h, for the isotope's tabulated quadrupole moment Q (Stone, IAEA, INDC(NDS)-0833, 2021). A site's number counts its element's sites in the structure's order.", "Spin–orbit coupling is left out, which can move the gradients at and beside In. In our tests it moved some heavy elements' by next to nothing, and Bi's in Bi₂Se₃ by over half.", "The remaining notes are on the crystal's structure and ground state.", "The gap in r²SCAN is typically 20 to 30% too narrow, by our tests."], "values": {"sites": {"Ca1": {"Vzz_1e21_V_per_m2": -4.99, "asymmetry": 0.0, "isotope": "43Ca", "quadrupole_coupling_size_MHz": 4.93, "highest_NQR_line_MHz": 1.06}, "Ca2": {"Vzz_1e21_V_per_m2": -2.85, "asymmetry": 0.0, "isotope": "43Ca", "quadrupole_coupling_size_MHz": 2.82, "highest_NQR_line_MHz": 0.604}, "In": {"Vzz_1e21_V_per_m2": 10.4, "asymmetry": 0.0, "Vzz_axis": "along c (towards a neighbouring O)", "isotope": "115In", "quadrupole_coupling_size_MHz": 194, "highest_NQR_line_MHz": 32.4}, "O1": {"Vzz_1e21_V_per_m2": 0.75, "asymmetry": 0.0, "isotope": "17O", "quadrupole_coupling_size_MHz": 0.461, "highest_NQR_line_MHz": 0.138}, "O2": {"Vzz_1e21_V_per_m2": 4.77, "asymmetry": 0.24, "isotope": "17O", "quadrupole_coupling_size_MHz": 2.95, "highest_NQR_line_MHz": 0.875}, "F": {"Vzz_1e21_V_per_m2": 1.09, "asymmetry": 0.0}}}, "structure": {"origin_choice": 2, "cell": {"a": 4.066, "c": 12.291}, "sites": [["Ca", "2c", 0.25, 0.25, 0.1004], ["Ca", "2c", 0.25, 0.25, 0.3775], ["In", "2c", 0.25, 0.25, 0.7568], ["O", "2c", 0.25, 0.25, 0.9268], ["O", "4f", 0.75, 0.25, 0.2712], ["F", "2c", 0.25, 0.25, 0.5573]], "relaxed_in": "r²SCAN", "starting_structure": "a calculated one from the Open Quantum Materials Database"}, "ground_state": {"method": "r²SCAN", "program": "dft", "energy_above_hull_meV_per_atom": 210, "magnetic_order": "none"}, "notes_on_the_results": {"notes": ["By Löwdin's projections, In's p orbital along the axis of Vzz holds 0.43 electrons, and the two across it 0.45 each on average. These counts move charge from anions to cations, so they compare only between sites with like neighbours, and to about 0.03 electron. In our tests an imbalance of under 0.2 electron followed the gradient poorly."]}, "run_times": {"this_property": ["r²SCAN single point with electric field gradients (14 atoms, 243 k-points): 11 s on 4 vCPUs (Intel Xeon).", "r²SCAN single point (14 atoms, 243 k-points): 13 s on 4 vCPUs (Intel Xeon).", "Together these used 96 vCPU-seconds."]}}